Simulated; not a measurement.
{"formula": "CaC2O4·H2O", "space_group": "P2_1/c", "property": "electric field gradients and quadrupole couplings", "method": {"name": "r²SCAN+rVV10", "program": "dft", "known_error": "In our tests on 74 crystals, 83 quadrupole couplings of various elements lay typically 10% from the measured ones, and within 25% four times in five, though small ones can be far off."}, "notes": ["The gradients are for atoms at rest. Vzz is the tensor's principal value of largest size. A coupling is the size of eQVzz/h, for the isotope's tabulated quadrupole moment Q (Stone, IAEA, INDC(NDS)-0833, 2021). A site's number counts its element's sites in the structure's order.", "Our tests had no ²H. Where water or a CH₃, NH₃ or NH₄ group turns, a measured coupling is an average, and can be far smaller.", "The remaining notes are on the crystal's structure and ground state.", "The gap in r²SCAN+rVV10 is typically 20 to 30% too narrow, by our tests."], "caution": "Some of these results are doubtful; see the notes after them.", "values": {"sites": {"Ca1": {"Vzz_1e21_V_per_m2": -1.7, "asymmetry": 0.66, "isotope": "43Ca", "quadrupole_coupling_size_MHz": 1.68, "highest_NQR_line_MHz": 0.343}, "Ca2": {"Vzz_1e21_V_per_m2": 1.4, "asymmetry": 0.93, "isotope": "43Ca", "quadrupole_coupling_size_MHz": 1.38, "highest_NQR_line_MHz": 0.269}, "H1": {"Vzz_1e21_V_per_m2": 3.8, "asymmetry": 0.08, "isotope": "2H", "quadrupole_coupling_size_MHz": 0.262, "highest_NQR_line_MHz": 0.202}, "H2": {"Vzz_1e21_V_per_m2": 3.46, "asymmetry": 0.15, "isotope": "2H", "quadrupole_coupling_size_MHz": 0.239, "highest_NQR_line_MHz": 0.188}, "H3": {"Vzz_1e21_V_per_m2": 3.53, "asymmetry": 0.13, "isotope": "2H", "quadrupole_coupling_size_MHz": 0.244, "highest_NQR_line_MHz": 0.191}, "H4": {"Vzz_1e21_V_per_m2": 2.89, "asymmetry": 0.1, "isotope": "2H", "quadrupole_coupling_size_MHz": 0.199, "highest_NQR_line_MHz": 0.155}, "C1": {"Vzz_1e21_V_per_m2": 3.63, "asymmetry": 0.29}, "C2": {"Vzz_1e21_V_per_m2": 3.7, "asymmetry": 0.3}, "C3": {"Vzz_1e21_V_per_m2": 3.72, "asymmetry": 0.29}, "C4": {"Vzz_1e21_V_per_m2": 3.85, "asymmetry": 0.31}, "O1": {"Vzz_1e21_V_per_m2": -13.0, "asymmetry": 0.55, "Vzz_axis": "at 90° to its shortest bond (to C)", "isotope": "17O", "quadrupole_coupling_size_MHz": 8.02, "highest_NQR_line_MHz": 2.29}, "O2": {"Vzz_1e21_V_per_m2": -13.0, "asymmetry": 0.53, "Vzz_axis": "at 90° to its shortest bond (to C)", "isotope": "17O", "quadrupole_coupling_size_MHz": 8.06, "highest_NQR_line_MHz": 2.3}, "O3": {"Vzz_1e21_V_per_m2": -13.0, "asymmetry": 0.52, "Vzz_axis": "at 90° to its shortest bond (to C)", "isotope": "17O", "quadrupole_coupling_size_MHz": 8.05, "highest_NQR_line_MHz": 2.3}, "O4": {"Vzz_1e21_V_per_m2": -12.9, "asymmetry": 0.53, "Vzz_axis": "at 90° to its shortest bond (to C)", "isotope": "17O", "quadrupole_coupling_size_MHz": 8.01, "highest_NQR_line_MHz": 2.29}, "O5": {"Vzz_1e21_V_per_m2": -12.7, "asymmetry": 0.53, "Vzz_axis": "at 90° to its shortest bond (to C)", "isotope": "17O", "quadrupole_coupling_size_MHz": 7.88, "highest_NQR_line_MHz": 2.25}, "O6": {"Vzz_1e21_V_per_m2": -12.8, "asymmetry": 0.48, "Vzz_axis": "at 90° to its shortest bond (to C)", "isotope": "17O", "quadrupole_coupling_size_MHz": 7.93, "highest_NQR_line_MHz": 2.28}, "O7": {"Vzz_1e21_V_per_m2": -12.6, "asymmetry": 0.45, "Vzz_axis": "at 90° to its shortest bond (to C)", "isotope": "17O", "quadrupole_coupling_size_MHz": 7.78, "highest_NQR_line_MHz": 2.25}, "O8": {"Vzz_1e21_V_per_m2": -11.9, "asymmetry": 0.96, "Vzz_axis": "at 90° to the line to its nearest atom, an H", "isotope": "17O", "quadrupole_coupling_size_MHz": 7.36, "highest_NQR_line_MHz": 1.96}, "O9": {"Vzz_1e21_V_per_m2": -11.9, "asymmetry": 0.5, "Vzz_axis": "at 90° to its shortest bond (to C)", "isotope": "17O", "quadrupole_coupling_size_MHz": 7.36, "highest_NQR_line_MHz": 2.11}, "O10": {"Vzz_1e21_V_per_m2": -13.2, "asymmetry": 0.82, "Vzz_axis": "at 88° to the line to its nearest atom, an H", "isotope": "17O", "quadrupole_coupling_size_MHz": 8.2, "highest_NQR_line_MHz": 2.23}}}, "structure": {"cell": {"a": 6.237, "b": 14.452, "c": 10.051, "beta": 109.91}, "sites": [["Ca", "4e", 0.0129, 0.1229, 0.0655], ["Ca", "4e", 0.0474, 0.1235, 0.4495], ["H", "4e", 0.3838, 0.7233, 0.5886], ["H", "4e", 0.4634, 0.6183, 0.932], ["H", "4e", 0.4944, 0.1219, 0.7141], ["H", "4e", 0.4811, 0.6328, 0.5471], ["C", "4e", -0.0027, 0.5726, 0.7487], ["C", "4e", 0.0326, 0.1802, 0.7581], ["C", "4e", 0.4383, 0.6164, 0.3113], ["C", "4e", 0.4918, 0.1268, 0.3211], ["O", "4e", 0.0094, 0.5342, 0.6396], ["O", "4e", 0.0071, 0.5341, 0.8623], ["O", "4e", 0.0431, 0.2191, 0.649], ["O", "4e", 0.043, 0.2184, 0.8724], ["O", "4e", 0.2301, 0.6237, 0.2931], ["O", "4e", 0.2851, 0.119, 0.3049], ["O", "4e", 0.3502, 0.6466, 0.0655], ["O", "4e", 0.3846, 0.6564, 0.6006], ["O", "4e", 0.403, 0.1043, 0.0732], ["O", "4e", 0.4269, 0.1033, 0.615]], "relaxed_in": "r²SCAN+rVV10", "starting_structure": "a measured one from the Crystallography Open Database"}, "ground_state": {"method": "r²SCAN+rVV10", "program": "dft", "energy_above_hull_meV_per_atom": 36, "magnetic_order": "none"}, "notes_on_the_results": {"notes": ["By Löwdin's projections, O10's p orbital along the axis of Vzz holds 1.94 electrons, and the two across it 1.57 each on average; O2's p orbital along the axis of Vzz holds 1.81 electrons, and the two across it 1.50 each on average; O3's p orbital along the axis of Vzz holds 1.81 electrons, and the two across it 1.51 each on average. These counts move charge from anions to cations, so they compare only between sites with like neighbours, and to about 0.03 electron. In our tests such counts followed large changes of a gradient, but not always those of about 10%.", "Where the asymmetry is near 1, Vzz's sign and axis say little."]}, "run_times": {"this_property": ["r²SCAN+rVV10 single point with electric field gradients (80 atoms, 48 k-points): 32 s on 16 vCPUs (AMD EPYC).", "r²SCAN+rVV10 single point (80 atoms, 48 k-points): 67 s on 16 vCPUs (AMD EPYC).", "Together these used 26 vCPU-minutes."]}}